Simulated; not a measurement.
{"formula": "BaHf2F11", "space_group": "Ibam", "property": "magnetic ground state among collinear orders", "method": {"name": "r²SCAN", "program": "dft", "known_error": "On oxides and halides that come out as metals without a U in our tests, it told rightly whether a magnet has a net moment or is an antiferromagnet in 25 of 44, and gave moments to 32 of 38 that have no magnetic order. Its competing phases and elements may have used any of our builds. Put on one zero, their energies agreed within 0.13 meV per atom in nine of ten, but about one magnetic run in fifty ended in another state."}, "notes": ["The moments are spins alone, and a site's is that within a sphere whose radius is about 0.4 of its atom's shortest bond.", "A label such as F1 counts that element's sites, in the structure's order.", "The values with spin–orbit coupling rest on a further run, with no atom moved and the spins started along c. All the others leave it out.", "r²SCAN can give a metal moments that are too large, or that the real one lacks, and can choose the wrong order."], "caution": "Some of these results are doubtful; see the notes after them.", "values": {"magnetic_order": "ferromagnetic", "kind_of_order_is_decided_in_this_method": false, "net_moment_μB_per_formula_unit": 1.0, "magnetisation_T": 0.047, "site_moments_μB": {"F1": 0.07, "F2": 0.07, "F3": 0.12, "F4": 0.08}, "spin_polarisation_at_fermi_level_percent": -100, "whole_band_gap_of_the_insulating_spin_eV": 7.91, "with_spin_orbit": {"net_spin_moment_μB_per_formula_unit": 1.0}, "without_it_on_the_same_k_points": {"net_spin_moment_μB_per_formula_unit": 1.0}, "list_of_orders": [{"order": "parallel spins", "energy_meV_per_magnetic_atom": 0}, {"order": "no moments", "energy_meV_per_magnetic_atom": 7.5}]}, "structure": {"cell": {"a": 7.806, "b": 10.411, "c": 12.194}, "sites": [["Ba", "4a", 0, 0, 0.25], ["Hf", "8j", 0.1269, 0.3214, 0], ["F", "4d", 0.5, 0, 0], ["F", "8j", 0.1351, 0.718, 0], ["F", "16k", 0.1002, 0.1945, 0.1234], ["F", "16k", 0.2471, 0.0813, 0.3833]], "relaxed_in": "r²SCAN", "starting_structure": "a calculated one from the Alexandria database"}, "ground_state": {"method": "r²SCAN", "program": "dft", "energy_above_hull_meV_per_atom": 106}, "notes_on_the_results": {"notes": ["By their coarse meshes of k-points, the list's energies can be several meV off.", "The polarisation is averaged over about 0.1 eV, and is negative since it favours the minority spin.", "The magnetic order is undecided, since a rougher run with opposed spins, which are slight within the atomic spheres, ended near or below parallel spins and wasn't followed up. The values are for the lowest of the other states.", "No state is clearly lower than this one, of those found from seven collinear starts. The list's distances and energies, per F, are from rougher runs with fewer k-points, on the structure relaxed from parallel spins. With the two compared states relaxed and with the full k-points, the best other state lies 7.4 meV per F higher. One rougher run, whose opposed spins are slight within the atomic spheres, ended 0.4 meV per F above parallel spins, and isn't counted among the other states. So parallel spins may lead by less or not at all.", "The ground state's Fermi level lies about 0.1 eV below a gap of about 7.5 eV, with 2 holes between them for every 28 atoms. It is a half-metal, with its gap in the majority spin. The crystal's carriers and moments are those of holes in its anions' p bands. A functional without exact exchange spreads such holes too far, and so can a hybrid on the same symmetric structure. A real crystal would probably trap them, on single anions or in bonds between two, and not be a magnetic metal."]}}